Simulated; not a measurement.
{"formula": "MgBeS2", "space_group": "I-42d", "property": "point defect", "of": {"defect": "interstitial H"}, "method": {"name": "HSE06 supercell at one k-point, with the atoms held where r²SCAN left them after a search in PBEsol, and corrected for its size", "program": "VASP 6.6.1, with our DFT code for the band gap and the permittivities, and pydefect 0.10.1 for the correction", "known_error": "Hydrogen's levels were 0.09 eV from measured ones on average in eight semiconductors, though in wide gaps it came out deep where a shallow state is also seen."}, "notes": ["Charges from +1 to −1 were calculated, in a supercell of 48 atoms whose images lie 9.9 Å apart. There, at one mean-value k-point, away from Γ, VASP relaxed ten defect structures with PBEsol, and then, with r²SCAN, the best at each charge that the defect held. A relaxation stops, often at its first step in the second functional, once it is predicted to gain under 4 meV more in the first or 8 meV in the second, and that gain is counted. One that runs out of steps may have up to 50 meV left. The size correction (after Kumagai and Oba) uses a static permittivity of 7.1 to 7.4 by axis.", "Only its likeliest places were calculated, so a lower one may have been missed. Only the nearest neighbours are listed, so longer bonds may be left out.", "The remaining notes are on the crystal's structure and ground state.", "The gap in r²SCAN is typically 20 to 30% too narrow, by our tests."], "caution": "Some of these results are doubtful; see the notes after them.", "values": {"host_band_gap_eV": 4.18, "stable_charges": [1, -1], "transition_levels": [{"charges": "+1/-1", "above_valence_band_eV": 2.36, "below_conduction_band_eV": 1.82}]}, "structure": {"cell": {"a": 5.361, "c": 10.105}, "sites": [["Mg", "4a", 0, 0, 0], ["Be", "4b", 0, 0, 0.5], ["S", "8d", 0.2986, 0.25, 0.125]], "relaxed_in": "r²SCAN", "starting_structure": "a calculated one from the Alexandria database"}, "ground_state": {"method": "r²SCAN", "program": "our DFT code", "energy_above_hull_meV_per_atom": 63, "magnetic_order": "none"}, "notes_on_the_results": {"notes": ["VASP then ran HSE06 on three of the defect's structures and on the perfect cell, with the atoms held. Those are the states that were stable in r²SCAN or might become so, and the hybrid hasn't tested any other charge. The valence-band top is the perfect cell's highest level, moved by r²SCAN's step from its k-point to the true top, and the gap of 4.2 eV is HSE06's by our DFT code.", "As the Fermi level rises through the gap, the defect's charge goes from +1 to −1. (+1/−1) lies 2.36 eV above the valence-band top and 1.82 eV below the conduction-band bottom. It takes more than one electron at once (negative U), and there the charge 0 lies 0.97 eV higher.", "Counting from the valence-band top, the study from r²SCAN's energies, in the same gap, has (+1/−1) at 2.33 eV.", "At a charge of +1, it has 1 S at 1.35 Å. At a charge of −1, it has 1 Be at 1.42 Å and 2 Mg at 1.96 Å, and one Be atom has moved 0.9 Å towards it.", "HSE06 often makes so wide a gap too narrow, by a few tenths of an eV or, in the widest, by over 2 eV, so levels may lie further from one edge or both than is given, and one just inside the true gap may be missed."]}, "run_times": {"this_property": ["Our DFT code, r²SCAN single point (8 atoms, 75 k-points): 3 s on 4 vCPUs (Intel Xeon 6975P-C).", "Our DFT code, HSE06 single point (8 atoms, 32 k-points): 5 s on 16 vCPUs (AMD EPYC).", "Our DFT code, r²SCAN single point with band energies (8 atoms, 147 k-points, bands at 4 k-points): 3 s on 4 vCPUs (Intel Xeon 6975P-C).", "Our DFT code, r²SCAN DFPT Γ-point phonons, permittivity and Born charges with their ground state (8 atoms, 75 k-points, further k-points of its own for the field's response): 24 s on 4 vCPUs (AMD EPYC).", "pydefect, finite-size charge corrections, 12 runs: 2 to 3 s each on 4 vCPUs (AMD EPYC), summing to 26 s.", "Its runs, timed or not, include those on the perfect crystal, and the semilocal search for the defect's structures."]}}